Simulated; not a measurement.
{"material": "amorphous SiO₂/largely crystalline HfO₂ with an oxide layer of 75% Mo and 25% Tc", "family": "dipole layers between amorphous silica and largely crystalline hafnia", "design": {"dopant": "Tc", "codopant": "Mo", "share": 75}, "added_cations_1e14_per_cm2": {"Mo": 5.44, "Tc": 1.81}, "method": "Learned potentials made this structure. NEP89 quenched the two films, and PET-MAD relaxed them, and then, with every mass set to 25 u, melted the middle of the stack at 5000 K, held it at 3200 K for 4.5 ps, cooled it to 1400 K in 9 ps and then to 100 K, and relaxed it. r²SCAN at 500 eV (PAW, Γ point, dipole correction) then relaxed it for up to 12 steps, towards 0.12 eV/Å. Atoms tagged 0 stayed where the potentials put them, and those tagged 2 moved as one body. The undoped stacks' and crystalline oxides' values were calculated beforehand in the DFT code, with the same PAW files. A threshold shift is the vacuum step of a blank, which is the same stack with a layer of HfO₂, less this stack's. In trials with Tc alone, no chain of bonds joined the silica to the hafnia in 8 of 11 cells. The shift of such a cell is that of two separate faces with the oxide between them, and not of a bonded gate stack.", "check_against_measurements": "This method missed its check: for six elements, differences between mean shifts were 0.32 V off, where 0.25 was allowed and predicting no change gives 0.44. That supports a large change's direction, and not its size. The other quantities are unchecked. No measured shift was compared for Mo. No measured shift was compared for Tc.", "limits": "There is no silicon channel, gate metal or fixed charge, and the layer was put at the interface by hand. The potentials have no explicit long-range electrostatics. PET-MAD's energies favour large dipoles more than r²SCAN's do, so it probably exaggerates differences between layers. The slab's free faces can set its gap. The melt's height is fixed by an assumed volume for each oxide, which the added thickness mostly repeats.", "note": "This is one small glass. Its step scatters from glass to glass by 0.6 to 1.2 V, depending on the layer, so only the mean of many is a prediction. A state's shares are as the DFT code divides it among the atoms, and another division would give other shares.", "zero_of_the_shifts": "The blank only adds HfO₂ to HfO₂, which should shift nothing, yet its vacuum step lies 0.26 ± 0.05 V from that of the stack with no layer, for an unknown cause. So the zero of these shifts is unsure by about that much, and those from the blank were mostly more negative than the measured ones.", "r2SCAN": {"vacuum_step_hafnia_less_silica_eV": -0.914, "slab_gap_eV": 2.148, "highest_filled_state_shares": {"O": 0.95, "Si": 0.0, "Hf": 0.05, "Tc": 0.0, "Mo": 0.0}, "lowest_empty_state_shares": {"O": 0.4, "Si": 0.01, "Hf": 0.02, "Tc": 0.06, "Mo": 0.51}, "threshold_shift_V": -0.547, "largest_force_left_eV_per_angstrom": 0.53, "dopants": {"Mo": {"effective_coordination_number": 3.99, "oxygen_bond_angstrom": 1.794, "share_of_its_oxygens_on_Si": 0.12, "share_of_its_oxygens_on_Hf": 0.52}, "Tc": {"effective_coordination_number": 3.86, "oxygen_bond_angstrom": 1.707, "share_of_its_oxygens_on_Si": 0.12, "share_of_its_oxygens_on_Hf": 0.25}}, "Si_O_Si_bridges": 46, "oxygens_on_one_Si": 4, "O_O_bonds": 0}, "structure_from_the_learned_potentials": {"cell_angstrom": [10.5, 10.5, 31.0], "elements": "O Si O O O O O O O O O O O Si Si Si O O Si Si O O O O Si Si O Si Si O Si O Si O O O O Si O Si Si O O O Si O O O O O Si O O O O O O O Si O Si O Si O O Si Si Si Si O O O Hf O O Hf Hf O O O O O O O O O O O O Hf O O O Hf O Hf O O O O O O Hf O Hf O O Hf Hf Hf O O Hf O O O Hf Hf O O O O Hf O Hf Hf O Hf O Hf O Hf O O Hf Hf O O O Hf O O O Hf O Tc O O O O O Mo O O O O O O Tc Mo O Mo O O O O Mo Mo Mo O O O O O O O O", "tags": "011001110001000011001101111100011001001110000010100101100001111000110011111211222221112122211112112122211122112122221122112121221122211222111212111111111111111111111111111111111", "positions_angstrom": [[9.02, 7.674, 5.971], [7.849, 8.13, 13.103], [2.783, 7.153, 10.864], [6.569, 7.898, 8.581], [5.704, 0.952, 7.622], [3.209, 8.86, 12.809], [7.091, 6.783, 12.559], [4.054, 2.841, 11.531], [7.184, 9.766, 6.033], [5.627, 4.313, 5.405], [6.888, 3.154, 7.289], [2.539, 1.764, 9.587], [9.786, 10.264, 5.93], [10.114, 6.482, 6.309], [3.222, 9.884, 6.251], [6.782, 3.162, 5.661], [9.38, 8.095, 12.522], [8.736, 5.64, 16.098], [4.653, 4.762, 6.67], [9.652, 3.538, 5.945], [5.681, 6.204, 10.298], [0.41, 7.823, 10.129], [3.261, 10.345, 7.803], [8.0, 8.09, 14.741], [5.901, 5.899, 11.873], [1.95, 7.882, 9.667], [2.14, 9.51, 9.754], [9.795, 7.325, 11.15], [9.175, 4.836, 8.567], [6.327, 1.685, 5.171], [5.993, 0.391, 6.098], [7.186, 9.995, 10.156], [3.603, 10.405, 12.54], [0.166, 2.249, 5.804], [3.303, 5.57, 6.246], [10.342, 5.853, 11.638], [5.41, 5.811, 7.636], [2.508, 6.942, 6.663], [4.847, 10.288, 11.485], [5.668, 2.875, 11.267], [7.769, 8.742, 9.278], [2.224, 7.022, 8.255], [3.272, 8.268, 6.17], [9.987, 6.098, 7.901], [8.67, 9.215, 6.461], [1.891, 0.118, 5.63], [8.462, 7.623, 10.246], [4.352, 3.371, 7.507], [5.484, 8.618, 20.48], [10.084, 5.055, 5.499], [0.534, 0.724, 6.333], [9.594, 3.534, 12.458], [1.067, 7.062, 5.951], [2.411, 0.863, 11.932], [6.183, 4.282, 11.901], [8.748, 9.251, 8.083], [8.274, 3.358, 5.089], [9.363, 3.619, 7.528], [5.638, 2.512, 8.096], [5.834, 2.779, 9.656], [6.46, 10.48, 11.539], [4.554, 6.417, 12.615], [0.007, 4.274, 11.308], [4.597, 10.316, 5.531], [0.81, 0.624, 7.963], [6.348, 6.304, 8.836], [2.586, 2.277, 11.133], [3.192, 7.285, 12.433], [2.168, 0.381, 8.852], [7.698, 5.417, 8.831], [7.085, 9.514, 12.702], [9.814, 4.152, 9.874], [1.894, 1.119, 18.199], [3.31, 0.238, 16.716], [6.169, 4.567, 14.655], [1.976, 0.811, 25.478], [1.972, 9.712, 21.284], [7.321, 0.823, 22.147], [3.725, 7.21, 25.91], [3.725, 10.017, 25.85], [7.224, 10.019, 25.858], [7.227, 1.96, 25.908], [3.726, 4.768, 25.855], [10.342, 9.673, 19.953], [6.838, 6.248, 21.305], [0.271, 5.922, 22.053], [8.966, 4.814, 23.902], [0.294, 9.066, 22.328], [8.974, 7.536, 24.094], [8.975, 0.814, 25.48], [5.474, 10.062, 23.896], [7.843, 9.662, 19.88], [2.438, 9.857, 19.189], [5.662, 10.212, 21.775], [3.252, 8.428, 22.252], [1.976, 6.062, 25.482], [5.777, 9.442, 15.571], [5.343, 4.103, 17.321], [8.964, 10.063, 23.896], [1.745, 3.818, 20.183], [7.223, 4.77, 25.864], [5.474, 4.814, 23.901], [5.477, 0.812, 25.482], [0.187, 7.287, 15.054], [5.391, 4.864, 21.713], [7.24, 8.84, 22.305], [3.725, 1.958, 25.908], [0.226, 3.398, 24.382], [5.631, 2.486, 18.487], [2.133, 6.679, 21.947], [1.973, 4.81, 23.9], [7.581, 1.907, 18.833], [3.727, 8.648, 24.379], [1.976, 2.283, 24.091], [5.476, 7.535, 24.097], [1.973, 10.058, 23.895], [0.977, 8.564, 18.562], [7.481, 2.344, 20.883], [0.223, 10.018, 25.848], [0.226, 7.21, 25.908], [7.278, 3.806, 22.275], [1.632, 1.323, 20.638], [0.226, 8.647, 24.378], [9.206, 4.047, 20.429], [7.226, 3.403, 24.385], [8.989, 9.822, 21.69], [7.227, 7.212, 25.911], [3.726, 3.399, 24.382], [0.259, 3.019, 22.277], [9.245, 0.455, 18.744], [0.227, 1.959, 25.907], [8.974, 6.064, 25.485], [5.478, 2.286, 24.096], [3.635, 2.15, 18.805], [8.896, 5.59, 21.822], [5.477, 6.063, 25.486], [8.976, 2.287, 24.094], [0.224, 4.768, 25.853], [5.541, 1.392, 20.48], [3.531, 2.102, 20.862], [3.752, 5.827, 21.338], [1.976, 7.532, 24.093], [9.309, 1.309, 20.783], [7.225, 8.652, 24.382], [0.077, 2.094, 18.755], [10.071, 2.123, 13.538], [1.972, 7.573, 16.943], [9.154, 2.061, 14.938], [5.998, 1.64, 16.48], [3.828, 3.083, 15.06], [8.884, 7.47, 20.883], [2.617, 1.02, 15.285], [0.378, 10.311, 17.6], [5.852, 3.786, 20.039], [1.225, 2.344, 13.913], [1.703, 2.128, 16.434], [6.567, 1.605, 11.819], [1.45, 3.47, 11.312], [6.342, 10.446, 16.782], [2.041, 6.518, 15.471], [1.382, 5.044, 15.885], [7.109, 7.847, 20.172], [9.702, 7.809, 17.586], [3.991, 3.373, 22.259], [2.202, 6.64, 13.566], [1.484, 10.379, 14.77], [0.281, 2.965, 20.532], [9.178, 7.251, 15.958], [4.799, 4.409, 15.623], [1.628, 7.726, 20.315], [8.07, 10.226, 17.059], [3.682, 0.359, 21.801], [5.55, 10.151, 18.238], [3.873, 6.042, 15.585], [3.972, 0.657, 13.933], [7.02, 7.225, 18.602], [9.859, 0.7, 12.681]]}, "structure_after_r2SCAN": {"cell_angstrom": [10.5, 10.5, 31.0], "elements": "O Si O O O O O O O O O O O Si Si Si O O Si Si O O O O Si Si O Si Si O Si O Si O O O O Si O Si Si O O O Si O O O O O Si O O O O O O O Si O Si O Si O O Si Si Si Si O O O Hf O O Hf Hf O O O O O O O O O O O O Hf O O O Hf O Hf O O O O O O Hf O Hf O O Hf Hf Hf O O Hf O O O Hf Hf O O O O Hf O Hf Hf O Hf O Hf O Hf O O Hf Hf O O O Hf O O O Hf O Tc O O O O O Mo O O O O O O Tc Mo O Mo O O O O Mo Mo Mo O O O O O O O O", "tags": "011001110001000011001101111100011001001110000010100101100001111000110011111211222221112122211112112122211122112122221122112121221122211222111212111111111111111111111111111111111", "positions_angstrom": [[9.02, 7.674, 5.971], [7.824, 8.073, 13.076], [2.742, 7.025, 10.823], [6.569, 7.898, 8.581], [5.704, 0.952, 7.622], [3.056, 8.729, 12.699], [7.085, 6.729, 12.504], [4.04, 2.813, 11.57], [7.184, 9.766, 6.033], [5.627, 4.313, 5.405], [6.888, 3.154, 7.289], [2.537, 1.747, 9.615], [9.786, 10.264, 5.93], [10.114, 6.482, 6.309], [3.222, 9.884, 6.251], [6.782, 3.162, 5.661], [9.356, 8.08, 12.508], [8.477, 5.224, 15.507], [4.653, 4.762, 6.67], [9.652, 3.538, 5.945], [5.648, 6.185, 10.273], [0.408, 7.831, 10.13], [3.261, 10.345, 7.803], [7.962, 7.941, 14.699], [5.884, 5.858, 11.836], [1.947, 7.861, 9.669], [2.154, 9.491, 9.747], [9.792, 7.322, 11.142], [9.175, 4.836, 8.567], [6.327, 1.685, 5.171], [5.993, 0.391, 6.098], [7.132, 9.959, 10.182], [3.489, 10.278, 12.572], [0.166, 2.249, 5.804], [3.303, 5.57, 6.246], [10.345, 5.85, 11.636], [5.41, 5.811, 7.636], [2.508, 6.942, 6.663], [4.798, 10.232, 11.593], [5.649, 2.836, 11.279], [7.763, 8.744, 9.28], [2.224, 7.022, 8.255], [3.272, 8.268, 6.17], [9.987, 6.098, 7.901], [8.67, 9.215, 6.461], [1.891, 0.118, 5.63], [8.464, 7.619, 10.232], [4.352, 3.371, 7.507], [5.076, 7.692, 20.507], [10.084, 5.055, 5.499], [0.534, 0.724, 6.333], [9.55, 3.541, 12.454], [1.067, 7.062, 5.951], [2.382, 0.832, 11.957], [6.191, 4.253, 11.865], [8.748, 9.251, 8.083], [8.274, 3.358, 5.089], [9.363, 3.619, 7.528], [5.638, 2.512, 8.096], [5.802, 2.741, 9.664], [6.412, 10.428, 11.578], [4.543, 6.361, 12.59], [0.002, 4.265, 11.317], [4.597, 10.316, 5.531], [0.81, 0.624, 7.963], [6.348, 6.304, 8.836], [2.574, 2.244, 11.169], [3.14, 7.15, 12.398], [2.168, 0.381, 8.852], [7.698, 5.417, 8.831], [7.046, 9.46, 12.732], [9.825, 4.154, 9.873], [1.469, 0.293, 18.242], [2.78, -0.577, 16.668], [5.66, 3.585, 14.482], [1.563, -0.091, 25.489], [1.58, 8.855, 21.306], [6.891, -0.087, 22.178], [3.312, 6.308, 25.92], [3.312, 9.114, 25.861], [6.811, 9.116, 25.869], [6.814, 1.058, 25.919], [3.313, 3.865, 25.866], [9.945, 8.789, 19.953], [6.426, 5.341, 21.328], [-0.155, 5.036, 22.066], [8.553, 3.912, 23.913], [-0.102, 8.181, 22.334], [8.561, 6.633, 24.105], [8.562, -0.089, 25.491], [5.061, 9.16, 23.907], [7.435, 8.755, 19.88], [2.051, 9.009, 19.21], [5.248, 9.292, 21.785], [2.832, 7.557, 22.26], [1.563, 5.159, 25.493], [5.41, 8.529, 15.445], [5.234, 3.361, 17.291], [8.552, 9.16, 23.907], [1.189, 3.108, 20.116], [6.81, 3.867, 25.874], [5.062, 3.911, 23.912], [5.064, -0.09, 25.492], [0.072, 6.901, 14.962], [4.973, 3.982, 21.769], [6.829, 7.93, 22.314], [3.312, 1.056, 25.919], [-0.187, 2.496, 24.393], [5.266, 1.727, 18.464], [1.701, 5.805, 21.967], [1.56, 3.907, 23.91], [7.156, 1.031, 18.841], [3.314, 7.745, 24.39], [1.563, 1.381, 24.101], [5.063, 6.632, 24.107], [1.56, 9.156, 23.906], [0.626, 7.708, 18.583], [7.064, 1.421, 20.915], [-0.19, 9.115, 25.858], [-0.187, 6.308, 25.919], [6.843, 2.887, 22.295], [1.295, 0.517, 20.566], [-0.187, 7.744, 24.389], [8.749, 3.157, 20.461], [6.813, 2.501, 24.396], [8.587, 8.912, 21.698], [6.814, 6.309, 25.921], [3.313, 2.496, 24.393], [-0.12, 2.112, 22.278], [8.823, -0.43, 18.764], [-0.186, 1.056, 25.918], [8.561, 5.162, 25.496], [5.065, 1.383, 24.107], [3.282, 1.312, 18.765], [8.477, 4.709, 21.856], [5.064, 5.16, 25.497], [8.563, 1.384, 24.105], [-0.189, 3.866, 25.864], [5.158, 0.433, 20.44], [3.223, 1.199, 20.841], [3.339, 4.957, 21.418], [1.562, 6.63, 24.103], [8.877, 0.392, 20.801], [6.812, 7.75, 24.393], [-0.37, 1.224, 18.782], [9.801, 2.028, 13.465], [1.704, 6.794, 16.944], [8.77, 1.972, 14.782], [5.46, 0.638, 16.595], [3.292, 2.466, 15.407], [8.478, 6.591, 20.919], [2.224, 0.456, 15.333], [-0.02, 9.459, 17.612], [5.374, 2.885, 20.097], [0.918, 2.035, 13.972], [1.227, 1.41, 16.534], [6.531, 1.556, 11.828], [1.427, 3.426, 11.363], [5.868, 9.434, 16.778], [1.875, 5.987, 15.351], [1.096, 4.525, 15.455], [6.71, 6.944, 20.197], [9.411, 6.944, 17.517], [3.571, 2.469, 22.259], [2.197, 6.43, 13.53], [1.109, 9.971, 14.531], [-0.151, 2.123, 20.527], [9.017, 6.8, 15.765], [4.486, 3.682, 15.675], [1.233, 6.853, 20.318], [7.603, 9.312, 17.098], [3.287, -0.514, 21.824], [5.047, 8.888, 18.124], [3.657, 5.362, 15.596], [3.708, 0.327, 14.076], [6.642, 6.281, 18.646], [9.542, 0.682, 12.502]]}, "run_times": ["melt and quench of 2 cells with the learned potential PET-MAD, 64 runs (177 atoms): 2,484 to 8,202 s each on 4 vCPUs (AMD EPYC, Intel Xeon).", "r²SCAN relaxation, 128 runs (177 atoms): 149 to 1,150 s each on 16 vCPUs (AMD EPYC, Intel Xeon).", "HSE06 single point, 4 runs (177 atoms): 838 to 1,922 s each on 16 vCPUs (AMD EPYC, Intel Xeon)."]}